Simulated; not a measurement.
{"formula": "MgCrRh2", "space_group": "Fm-3m", "property": "altermagnetism and spin splitting", "method": {"name": "r²SCAN", "program": "dft", "known_error": "Its classing of a given order agreed with a second analysis for all 137 antiferromagnets in our tests, so it is as sure as the calculated order and structure."}, "notes": ["The remaining notes are on the crystal's structure and ground state.", "r²SCAN puts the magnetic metals Cr, Fe and Co too low in energy beside many of their compounds, so one that has been made can seem unstable, most of all where that element is among its competing phases.", "r²SCAN can give a metal moments that are too large, or that the real one lacks, and can choose the wrong order."], "caution": "The crystal's structure or ground state is in some doubt; see the notes after the results.", "structure": {"cell": {"a": 6.081}, "sites": [["Mg", "4a", 0, 0, 0], ["Cr", "4b", 0.5, 0.5, 0.5], ["Rh", "8c", 0.25, 0.25, 0.25]], "relaxed_in": "r²SCAN", "starting_structure": "a calculated one from the Alexandria database"}, "values": {"is_altermagnet": false, "largest_spin_moment_within_a_sphere_μB": 2.76}, "ground_state": {"method": "r²SCAN", "program": "dft", "energy_above_hull_meV_per_atom": 22, "magnetic_order": "antiferromagnetic"}, "notes_on_the_results": {"notes": ["In the calculated order, spins are opposed in 2/3 of the Cr–Cr pairs at 4.30 Å and in 1/3 at 6.08 Å. The real crystal's pattern can be another.", "It isn't an altermagnet, since a translation takes one spin's atoms to the other's, which makes the two spins' bands the same at every k-point. None of the orders that were searched is one.", "The remaining notes are on the crystal's structure and ground state.", "In its magnetic order, a distortion strains the crystal by up to 0.2%, which is averaged out in the structure that is given."]}}